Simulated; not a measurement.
{"formula": "Ca2CoTaO6", "space_group": "P2_1/m", "property": "band gap", "method": {"name": "HSE06, without phonons or spin–orbit coupling, but for the values that name the coupling", "program": "dft", "known_error": "In our tests on 44 magnetic insulators of 3d metals, HSE06 missed the measured gap, mostly an edge of absorption, by 0.7 eV on average, and was usually too wide."}, "notes": ["Whether the gap is direct is judged in the zone of the magnetic cell, which is twice as large as the crystal's primitive cell and folds its bands.", "Excitations within a partly filled d shell can absorb light far below this gap.", "That is with the moments along c, and is only an estimate, since a magnet's band edges may be other states in the two methods.", "The remaining notes are on the crystal's structure and ground state.", "r²SCAN+U can choose the wrong magnetic order, or give one to a crystal that really has none."], "values": {"band_gap_eV": 3.1, "gap_type": "indirect, but nearly direct", "least_direct_gap_eV": 3.12, "band_gap_with_spin_orbit_eV": 3.09, "sizes_of_the_largest_moments_within_atomic_spheres_μB": {"Co": 3.08}}, "structure": {"cell": {"a": 5.438, "b": 7.618, "c": 5.608, "beta": 90.27}, "sites": [["Ca", "2e", 0.0138, 0.25, 0.4364], ["Ca", "2e", 0.4869, 0.25, 0.9572], ["Co", "2a", 0, 0, 0], ["Ta", "2d", 0.5, 0, 0.5], ["O", "2e", 0.5963, 0.25, 0.5302], ["O", "2e", 0.9188, 0.25, 0.0206], ["O", "4f", 0.2102, 0.0454, 0.6991], ["O", "4f", 0.3027, 0.0491, 0.212]], "relaxed_in": "r²SCAN+U (U = 2.3 eV on Co)", "starting_structure": "a calculated one from the Materials Project"}, "ground_state": {"method": "r²SCAN+U", "program": "dft", "energy_above_hull_meV_per_atom": 37, "band_gap_eV": 1.89, "band_gap_with_spin_orbit_eV": 1.88, "magnetic_order": "antiferromagnetic", "kind_of_order_is_decided_in_this_method": false}, "notes_on_the_results": {"notes": ["The gap with spin–orbit coupling is HSE06's, less the 0.01 eV that the coupling takes from the gap in r²SCAN+U on this structure."]}, "run_times": {"this_property": ["HSE06 single point with band energies (40 atoms, 16 k-points, bands at 8 k-points, spin-polarised): 2.7 min on 32 vCPUs (AMD EPYC)."]}}